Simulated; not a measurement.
{"formula": "Bi2Se3", "space_group": "C2/m", "property": "point defect", "of": {"defect": "interstitial Se"}, "method": {"name": "HSE06 supercell at one k-point, with the atoms held where r²SCAN+rVV10 left them after a search in PBEsol, and corrected for its size", "program": "VASP 6.6.1, with our DFT code for the band gap and the permittivities, our DFT code for the step to the valence-band top, and pydefect 0.10.1 for the correction", "known_error": "This sort of defect wasn't checked systematically, but donors' levels deeper than 0.1 eV were 0.3 eV from measured ones on average, and anion vacancies' 0.5 eV. Any check of this hybrid's levels against measurement, here or in the notes, used r²SCAN's step from the supercell's highest filled level to the valence-band top. None was repeated with the hybrid's own step, which is used here. That step is calculated in our DFT code, and is taken to be the same in VASP."}, "notes": ["Charges from 0 to −2 were calculated, in a supercell of 50 atoms whose images lie 9.6 Å apart. There, at one mean-value k-point, away from Γ, VASP relaxed eleven defect structures with PBEsol, and then, with r²SCAN+rVV10, the best at each charge that the defect held. A relaxation stops, often at its first step in the second functional, once it is predicted to gain under 4 meV more in the first or 8 meV in the second, and that gain is counted. One that runs out of steps may have up to 50 meV left. The size correction (after Kumagai and Oba) uses a static permittivity of 14 to 81 by axis.", "The remaining notes are on the crystal's structure and ground state.", "The ground state's two gaps alone don't show whether spin–orbit coupling has inverted the bands.", "Without spin–orbit coupling, the gap in r²SCAN+rVV10 of a compound of Pb, Bi or Po can be far wider than the real one, as it is in PbTe and Bi₂Te₃.", "With spin–orbit coupling a gap in r²SCAN+rVV10 is usually too narrow, unless the bands are inverted, so it needn't be nearer the real one than the gap without."], "caution": "Some of these results are doubtful; see the notes after them.", "values": {"host_band_gap_eV": 0.84, "stable_charges": [0, -2], "further_charges_may_be_stable": true, "transition_levels": [{"charges": "0/-2", "above_valence_band_eV": 0.7, "below_conduction_band_eV": 0.15}]}, "structure": {"cell": {"a": 14.923, "b": 4.044, "c": 9.557, "beta": 93.8}, "sites": [["Bi", "4i", 0.0217, 0, 0.2916], ["Bi", "4i", 0.2331, 0, 0.6989], ["Se", "4i", 0.1705, 0, 0.1391], ["Se", "4i", 0.3597, 0, 0.5049], ["Se", "4i", 0.4323, 0, 0.1439]], "relaxed_in": "r²SCAN+rVV10", "starting_structure": "a calculated one from the Materials Cloud three-dimensional crystals database, as copied in the data set Massive Atomic Diversity"}, "ground_state": {"method": "r²SCAN+rVV10", "program": "our DFT code", "energy_above_hull_meV_per_atom": 62, "magnetic_order": "none"}, "notes_on_the_results": {"notes": ["VASP then ran HSE06 on three of the defect's structures and on the perfect cell, with the atoms held. Those are the states that were stable in r²SCAN or might become so, and the hybrid hasn't tested any other charge. The valence-band top is the perfect cell's highest level, moved by HSE06's own step from its k-point to the true top, and the gap of 0.8 eV is HSE06's by our DFT code. These values leave out spin–orbit coupling, which narrows the ground state's gap by 0.23 eV. The step from the perfect cell's highest filled level to the valence-band top is 0.09 eV, by two HSE06 runs in our DFT code on r²SCAN+rVV10's structures: the perfect supercell at its one k-point, and the crystal's own cell on a k-mesh. Having only one k-point shifts that level, usually downwards through the exact exchange, and counting the step from it cancels that error.", "As the Fermi level rises through the gap, the defect's charge goes from 0 to −2. (0/−2) lies 0.70 eV above the valence-band top and 0.15 eV below the conduction-band bottom. It takes more than one electron at once (negative U), and there the charge −1 lies 0.40 eV higher. No positive state was found to be stable in the gap.", "Counting from the valence-band top, the study from r²SCAN+rVV10's energies, in the same gap, has (0/−2) at 0.62 eV.", "At a charge of −2, it has 4 Bi at 2.79 to 3.12 Å and 3 Se at 3.16 to 3.39 Å, and one Bi atom has moved 2.3 Å away from it. At a charge of 0, it has 1 Se at 2.35 Å and 1 Bi at 2.70 Å, and one Se atom has moved 1.1 Å away from it.", "No run was made at a positive charge, since the search stops where PBEsol shows no level of the defect's own for more holes, so such a state isn't ruled out. That near the conduction-band bottom, and at so high a charge, (0/−2) may not lie in the gap at all, given the error of the correction for the cell's size.", "Only its likeliest places were calculated, so a lower one may have been missed. At a charge of −2 it has pushed one Bi so far that it may have taken that atom's site, and left that atom as the interstitial. The two may then cost less apart. Only the nearest neighbours are listed, so longer bonds may be left out.", "The remaining notes are on the crystal's structure and ground state.", "The crystal lies 62 meV per atom above another structure of this formula, a measured one (COD 9011965) in space group R-3m."]}, "run_times": {"this_property": ["Our DFT code, r²SCAN single point, 2 runs (10 atoms): 9 s (40 k-points) and 14 s (144 k-points) on 4 vCPUs (AMD EPYC).", "Our DFT code, r²SCAN single point with band energies (10 atoms, 96 k-points, bands at 140 k-points): 14 s on 16 vCPUs (AMD EPYC).", "Our DFT code, r²SCAN single point with band energies, 5 runs (10 atoms): from 15 s (81 k-points, bands at 4 k-points) to 21 s (96 k-points, bands at 39 k-points) on 4 vCPUs (AMD EPYC), summing to 87 s.", "Our DFT code, HSE06 single point with band energies (10 atoms, 60 k-points, bands at 6 k-points): 3.0 min on 16 vCPUs (AMD EPYC).", "Our DFT code, r²SCAN DFPT Γ-point phonons, permittivity and Born charges with their ground state (10 atoms, 144 k-points, further k-points of its own for the field's response): 2.1 min on 16 vCPUs (AMD EPYC).", "pydefect, finite-size charge corrections, 9 runs: 2 to 4 s each on 4 vCPUs, summing to 24 s.", "Our DFT code, HSE06 single point of the perfect supercell for the step to the valence-band top (50 atoms, 1 k-point): 3.1 min on 16 vCPUs (Intel Xeon).", "Our DFT code, HSE06 single point with band edges for the step to the valence-band top (10 atoms, 84 k-points): 5.7 min on 16 vCPUs (Intel Xeon).", "Its runs, timed or not, include those on the perfect crystal, and the semilocal search for the defect's structures."]}}